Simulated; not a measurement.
{"formula": "(P3N5H5Cl4)(P2O2NCl4)", "space_group": "P-1", "property": "spin–orbit splittings at the band edges", "method": {"name": "r²SCAN with spin–orbit coupling", "program": "dft", "known_error": "In our tests on 11 semiconductors with no atom heavier than tellurium, r²SCAN's split-off energies were typically 5% under the measured ones (in Carrier and Wei, arXiv:cond-mat/0403409), while its gaps are usually too narrow, and its spin splittings have had only one test against measurement (Sakano et al., arXiv:1205.3005)."}, "notes": ["The bands, and so the gap, were made self-consistent with spin–orbit coupling, with no atom moved.", "The crystal has an inversion, which with time reversal keeps every level twofold, so no band's spins are split.", "Coordinates of k are in the reciprocal axes of the conventional cell.", "The remaining notes are on the crystal's structure and ground state.", "In a crystal of molecules, the gap in r²SCAN+rVV10 was typically 35 to 45% narrower than by G₀W₀ in our tests."], "structure": {"cell": {"a": 7.979, "b": 10.725, "c": 11.288, "alpha": 99.58, "beta": 100.41, "gamma": 100.71}, "sites": [["P", "2i", 0.0513, 0.238, 0.3406], ["P", "2i", 0.0608, 0.7856, 0.9177], ["P", "2i", 0.2323, 0.6426, 0.774], ["P", "2i", 0.3181, 0.6828, 0.3654], ["P", "2i", 0.3811, 0.1583, 0.6908], ["O", "2i", 0.189, 0.1416, 0.6612], ["O", "2i", 0.2761, 0.6195, 0.4671], ["N", "2i", 0.0313, 0.1141, 0.4031], ["N", "2i", 0.0575, 0.1937, 0.2003], ["N", "2i", 0.117, 0.6841, 0.6583], ["N", "2i", 0.1844, 0.6863, 0.8999], ["N", "2i", 0.2144, 0.3403, 0.4328], ["N", "2i", 0.4833, 0.2509, 0.6193], ["H", "2i", 0.0465, 0.9735, 0.6417], ["H", "2i", 0.0677, 0.1272, 0.4964], ["H", "2i", 0.1561, 0.663, 0.5757], ["H", "2i", 0.2334, 0.4377, 0.4379], ["H", "2i", 0.3133, 0.3087, 0.4805], ["Cl", "2i", 0.0875, 0.2719, 0.9683], ["Cl", "2i", 0.167, 0.8103, 0.3375], ["Cl", "2i", 0.2104, 0.9559, 0.0174], ["Cl", "2i", 0.2089, 0.4513, 0.7358], ["Cl", "2i", 0.2361, 0.547, 0.2062], ["Cl", "2i", 0.473, 0.219, 0.8743], ["Cl", "2i", 0.4415, 0.9817, 0.6597], ["Cl", "2i", 0.4857, 0.7083, 0.7792]], "relaxed_in": "r²SCAN+rVV10", "starting_structure": "a calculated one from the Materials Project"}, "values": {"r²SCAN_gap_without_the_coupling_eV": 4.49, "r²SCAN_gap_with_the_coupling_eV": 4.49, "valence_top_at": "near k = (0, 0.46, −0.5)", "conduction_bottom_at": "zone-boundary point k = (0.5, −0.5, 0)", "valence_spin_splitting_meV": 0, "valence_spin_splitting_coefficient_α_eV_Å": 0, "conduction_spin_splitting_meV": 0, "conduction_spin_splitting_coefficient_α_eV_Å": 0}, "ground_state": {"method": "r²SCAN+rVV10", "program": "dft", "energy_above_hull_meV_per_atom": 48, "magnetic_order": "none"}, "notes_on_the_results": {"notes": ["Without the coupling, neither edge is a threefold level that lies clear of the other bands, so no split-off energy is given."]}, "run_times": {"this_property": ["r²SCAN single point, 2 runs (52 atoms): 11 s (12 k-points) and 27 s (45 k-points) on 16 vCPUs (AMD EPYC).", "r²SCAN single point with band energies, 3 runs (52 atoms, 12 k-points): from 21 s (bands at 15 k-points) to 54 s (bands at 75 k-points) on 16 vCPUs, summing to 1.8 min.", "r²SCAN+SOC single point with band energies (52 atoms, 12 k-points, with a search for the band edges over many further k-points): 45 s on 16 vCPUs (AMD EPYC).", "Together these used 51 vCPU-minutes."]}}